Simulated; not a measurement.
{"formula": "Ni9Ge2As", "space_group": "P4/mmm", "property": "orbital make-up of the electronic states", "method": {"name": "r²SCAN, with Löwdin's projections of the states", "program": "our DFT code", "known_error": "In our tests on 61 crystals, our DFT code and VASP agreed within 0.05 eV on a centre and 1 point on a share nine times in ten, but another choice of orbitals often changes a share by 10 to 60% of itself, and typically moves a centre by 0.1 eV, or by 0.3 for an early metal's d and 0.7 for a metal's p."}, "notes": ["Our DFT code projects the states on free atoms' orbitals, made orthogonal by Löwdin's method, and our own script averages over energy, so counts and shares are approximate.", "A shell's centre is the mean energy of the middle 80% of its filled states, over all its element's atoms, and its marks are the means around their 10% and 90% points. Its count includes its share of the bonds, so a formally empty shell has one too.", "Energies are from the Fermi level, and states are counted down to −12 eV, or −17 for Ge 4s, Ge 4p, As 4s and As 4p. A shell may have gaps between its marks, so its centre is a mean and needn't be a level. Weight in a distant band can pull a mark far out, and the centre too.", "Densities of states are of both spins, and are converged to about 5%, except beside narrow peaks and in dips. Those at the Fermi level are averaged over about 0.1 eV, so beside a steep edge they take in its tail.", "The rest of the states lies in shells that aren't named, such as most elements' outer s, or in no orbital, as between the atoms. Most metals' empty p shells aren't projected on, so their neighbours' counts and shares take in part of that weight."], "values": {"filled_shells": {"Ni 3d": {"electrons_per_atom": 8.9, "centre_eV": -2.14, "lower_mark_eV": -4.2, "upper_mark_eV": -0.8}, "Ge 4s": {"electrons_per_atom": 1.5, "centre_eV": -10.04, "lower_mark_eV": -11.9, "upper_mark_eV": -3.8}, "Ge 4p": {"electrons_per_atom": 3.0, "centre_eV": -5.13, "lower_mark_eV": -7.5, "upper_mark_eV": -2.6}, "As 4s": {"electrons_per_atom": 1.7, "centre_eV": -12.86, "lower_mark_eV": -14.3, "upper_mark_eV": -5.4}, "As 4p": {"electrons_per_atom": 3.7, "centre_eV": -6.0, "lower_mark_eV": -7.9, "upper_mark_eV": -3.2}}, "states_at_the_fermi_level_per_eV_per_atom": 0.37, "mean_states_per_eV_per_atom_in_ranges_from_the_fermi_level": {"−1.5 to 0 eV": 1.75, "−0.3 to 0 eV": 0.54, "0 to 0.3 eV": 0.56, "0 to 1.5 eV": 0.5}, "shares_at_the_fermi_level_percent": {"Ni 3d": 83, "As 4p": 7, "Ge 4p": 6, "the rest": 3}, "states_at_the_fermi_level_per_eV_per_atom_of_its_element": {"Ni 3d": 0.41, "Ge 4s": 0.005, "Ge 4p": 0.14, "As 4s": 0.013, "As 4p": 0.33}}, "structure": {"cell": {"a": 3.537, "c": 10.616}, "sites": [["Ni", "1a", 0, 0, 0], ["Ni", "2e", 0, 0.5, 0.5], ["Ni", "2g", 0, 0, 0.3327], ["Ni", "4i", 0, 0.5, 0.1668], ["Ge", "2h", 0.5, 0.5, 0.3352], ["As", "1c", 0.5, 0.5, 0]], "relaxed_in": "r²SCAN", "starting_structure": "a calculated one from the Alexandria database"}, "ground_state": {"method": "r²SCAN", "program": "our DFT code", "energy_above_hull_meV_per_atom": 20, "magnetic_order": "none"}, "notes_on_the_results": {"notes": ["Within 1.5 eV of the Fermi level the density of states, per eV and atom and averaged over about 0.1 eV, is highest (3.71) at −1.35 eV. It stays above half of that from −1.73 to −0.88 eV, which reaches beyond those 1.5 eV. Within 1.5 eV of the Fermi level it is lowest (0.29) at +1.35 eV."]}, "run_times": {"this_property": ["Our DFT code, r²SCAN single point with density of states (12 atoms, 400 k-points, 2,527-point k-mesh for the density of states): 26 s on 16 vCPUs (AMD EPYC)."]}}